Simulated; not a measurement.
{"formula": "TiVGa2", "space_group": "P4/mmm", "property": "magnetic moments under pressure", "method": {"name": "r²SCAN, from cells of slightly less and more volume with the shape and atoms relaxed, at 0 K", "program": "dft", "known_error": "In our tests of r²SCAN on three strongly magnetic metals, the net moment's fall with pressure was within 12% of the measured one in two of them, but three times too small in YFe₂, and in 29 crystals whose d ln m/d ln V was 1 or more, another meta-GGA found no magnetic order in half, and typically differed by a factor of two in the rest."}, "notes": ["The remaining notes are on the crystal's structure and ground state.", "r²SCAN can give a metal moments that are too large, or that the real one lacks, and can choose the wrong order."], "structure": {"cell": {"a": 3.877, "c": 3.944}, "sites": [["Ti", "1a", 0, 0, 0], ["V", "1c", 0.5, 0.5, 0], ["Ga", "2e", 0, 0.5, 0.5]], "relaxed_in": "r²SCAN", "starting_structure": "a calculated one from the Alexandria database"}, "values": {"log_moment_slope_with_log_volume": 2.99, "hydrostatic_bulk_modulus_GPa": 122}, "ground_state": {"method": "r²SCAN", "program": "dft", "energy_above_hull_meV_per_atom": 3, "magnetic_order": "antiferromagnetic"}, "notes_on_the_results": {"notes": ["With 2% less and more volume (steps of 0.02 in ln V), and the shape and atoms relaxed, in the same magnetic order, the pressure changes by +2.56 and −2.31 GPa, which is a bulk modulus of 122 GPa. Each 1% of volume changes a by 0.36% and c by 0.29%.", "The integral of the spin density's size, which is 0.63 μB per atom, changes by −5.97% when squeezed and by +5.99% when stretched, so d ln m/d ln V is 2.99."]}, "run_times": {"this_property": ["r²SCAN relaxation in a fixed cell, 5 runs (8 atoms, 810 k-points, spin-polarised, 1 step): 9 to 10 s each on 16 vCPUs (AMD EPYC), summing to 47 s."]}}